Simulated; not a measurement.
{"formula": "LaAuZnGa2", "space_group": "I-4m2", "property": "electric field gradients and quadrupole couplings", "method": {"name": "r²SCAN", "program": "dft", "known_error": "These runs use's own PAW data, which differ from the ground state's."}, "notes": ["The gradients are for atoms at rest. Vzz is the tensor's principal value of largest size. A coupling is the size of eQVzz/h, for the isotope's tabulated quadrupole moment Q (Stone, IAEA, INDC(NDS)-0833, 2021).", "Spin–orbit coupling is left out, which can move the gradients at and beside Au. In our tests it moved some heavy elements' by next to nothing, and Bi's in Bi₂Se₃ by over half."], "caution": "Some of these results are doubtful; see the notes after them.", "values": {"sites": {"La": {"Vzz_1e21_V_per_m2": 3.66, "asymmetry": 0.0, "isotope": "139La", "quadrupole_coupling_size_MHz": 18.2, "highest_NQR_line_MHz": 3.91}, "Au": {"Vzz_1e21_V_per_m2": -9.68, "asymmetry": 0.0, "Vzz_axis": "along c", "isotope": "197Au", "quadrupole_coupling_size_MHz": 128, "highest_NQR_line_MHz": 64.0}, "Zn": {"Vzz_1e21_V_per_m2": -2.85, "asymmetry": 0.0, "isotope": "67Zn", "quadrupole_coupling_size_MHz": 8.41, "highest_NQR_line_MHz": 2.52}, "Ga": {"Vzz_1e21_V_per_m2": 1.68, "asymmetry": 0.54, "isotope": "69Ga", "quadrupole_coupling_size_MHz": 6.95, "highest_NQR_line_MHz": 3.64}}}, "structure": {"cell": {"a": 4.369, "c": 10.559}, "sites": [["La", "2a", 0, 0, 0], ["Au", "2c", 0, 0.5, 0.25], ["Zn", "2d", 0, 0.5, 0.75], ["Ga", "4e", 0, 0, 0.3822]], "relaxed_in": "r²SCAN", "starting_structure": "a calculated one from the Alexandria database"}, "ground_state": {"method": "r²SCAN", "program": "dft", "energy_above_hull_meV_per_atom": 10, "magnetic_order": "none"}, "notes_on_the_results": {"notes": ["By Löwdin's projections in the DFT code, Au's d orbitals hold 9.58 electrons, and dxy + dx²−y² − (dxz + dyz)/2 − dz² is +0.03, with z along the axis of Vzz. These counts move charge from anions to cations, so they compare only between sites with like neighbours, and to about 0.03 electron. A positive imbalance makes Vzz more positive, but uneven p orbitals, which aren't counted, often outweigh it.", "The gradient at Au is less sure than the known error says. Those of linear gold(I) were 11 to 38% too small, and those of square-planar gold(III) up to 1.9 mm/s off, most of all where the measured one is near zero.", "At La, Zn and Ga, a coarser mesh of k-points may change the gradient by up to a quarter, or by 0.04 × 10²¹ V/m² where it is small."]}, "run_times": {"this_property": ["r²SCAN single point with electric field gradients (5 atoms, 4,000 k-points): 95 s on 4 vCPUs (Intel Xeon).", "r²SCAN single point with electric field gradients on a coarser k-mesh as a check (5 atoms, 1,944 k-points): 18 s on 4 vCPUs (Intel Xeon).", "r²SCAN single point (5 atoms, 864 k-points): 18 s on 4 vCPUs (AMD EPYC).", "Together these used 8.7 vCPU-minutes."]}}